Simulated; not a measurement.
{"formula": "Nb2IrPd", "space_group": "P4/mmm", "property": "orbital make-up of the electronic states", "method": {"name": "r²SCAN, with Löwdin's projections of the states", "program": "our DFT code", "known_error": "In our tests on 61 crystals, our DFT code and VASP agreed within 0.05 eV on a centre and 1 point on a share nine times in ten, but another choice of orbitals often changes a share by 10 to 60% of itself, and typically moves a centre by 0.1 eV, or by 0.3 for an early metal's d and 0.7 for a metal's p."}, "notes": ["Our DFT code projects the states on free atoms' orbitals, made orthogonal by Löwdin's method, and our own script averages over energy, so counts and shares are approximate.", "A shell's centre is the mean energy of the middle 80% of its filled states, over all its element's atoms, and its marks are the means around their 10% and 90% points. Its count includes its share of the bonds, so a formally empty shell has one too.", "Energies are from the Fermi level, and states are counted down to −12 eV, or −17 for Nb 4d. A shell may have gaps between its marks, so its centre is a mean and needn't be a level. Weight in a distant band can pull a mark far out, and the centre too.", "Densities of states are of both spins, and are converged to about 5%, except beside narrow peaks and in dips. Those at the Fermi level are averaged over about 0.1 eV, so beside a steep edge they take in its tail.", "The rest of the states lies in shells that aren't named, such as most elements' outer s, or in no orbital, as between the atoms. Most metals' empty p shells aren't projected on, so their neighbours' counts and shares take in part of that weight.", "These states are calculated without spin–orbit coupling, which would split Ir 5d."], "structure": {"cell": {"a": 3.996, "c": 3.985}, "sites": [["Nb", "2e", 0, 0.5, 0.5], ["Ir", "1a", 0, 0, 0], ["Pd", "1c", 0.5, 0.5, 0]], "relaxed_in": "r²SCAN", "starting_structure": "a calculated one from the Alexandria database"}, "values": {"filled_shells": {"Nb 4d": {"electrons_per_atom": 4.2, "centre_eV": -2.45, "lower_mark_eV": -5.2, "upper_mark_eV": -0.4}, "Ir 5d": {"electrons_per_atom": 7.9, "centre_eV": -3.15, "lower_mark_eV": -5.1, "upper_mark_eV": -1.2}, "Pd 4d": {"electrons_per_atom": 9.1, "centre_eV": -3.91, "lower_mark_eV": -5.3, "upper_mark_eV": -1.8}}, "states_at_the_fermi_level_per_eV_per_atom": 0.76, "mean_states_per_eV_per_atom_in_ranges_from_the_fermi_level": {"−1.5 to 0 eV": 0.95, "−0.3 to 0 eV": 0.78, "0 to 0.3 eV": 0.66, "0 to 1.5 eV": 0.68}, "shares_at_the_fermi_level_percent": {"Nb 4d": 67, "Ir 5d": 13, "Pd 4d": 9, "the rest": 12}, "states_at_the_fermi_level_per_eV_per_atom_of_its_element": {"Nb 4d": 1.01, "Ir 5d": 0.39, "Pd 4d": 0.26}}, "ground_state": {"method": "r²SCAN", "program": "our DFT code", "energy_above_hull_meV_per_atom": 60, "magnetic_order": "none"}, "notes_on_the_results": {"notes": ["Within 1.5 eV of the Fermi level the density of states, per eV and atom and averaged over about 0.1 eV, is highest (1.15) at the upper end of that range. Within 1.5 eV of the Fermi level it is lowest (0.48) at +0.90 eV."]}, "run_times": {"this_property": ["Our DFT code, r²SCAN single point with density of states (4 atoms, 9×9×9 k-mesh, 17×17×17 k-mesh for the density of states): 42 s on 4 vCPUs (Intel Xeon)."]}}